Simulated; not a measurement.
{"formula": "LiBi3O4I2", "space_group": "Amm2", "property": "refractive index and optical absorption", "method": {"name": "r²SCAN with spin–orbit coupling, by independent particles, with the shift that would give HSE06's gap without the coupling, and without excitons, local fields or phonons", "program": "dft", "known_error": "In our tests it missed 15 measured gaps of compounds of Tl, Pb or Bi by 0.4 eV on average, mostly too low, and eight refractive indices were 4% too high."}, "notes": ["Each transition is smeared by 0.1 eV, which limits how well an onset is placed.", "The remaining notes are on the crystal's structure and ground state.", "With spin–orbit coupling a gap in r²SCAN is usually too narrow, so it needn't be nearer the real one than the gap without."], "caution": "The crystal's structure or ground state is in some doubt; see the notes after the results.", "values": {"refractive_index_at_long_wavelengths": 2.51, "electronic_permittivity": 6.28, "refractive_index_at_589_nm": 2.75, "refractive_index_at_589_nm_by_polarisation": {"along a": 2.83, "along b": 2.84, "along c": 2.58}, "birefringence_at_long_wavelengths": 0.164, "birefringence_at_589_nm": 0.266, "abbe_number": null, "onset_of_direct_absorption_at_1_per_μm_eV": 2.3, "onset_above_band_gap_eV": 0.34, "onset_of_direct_absorption_at_10_per_μm_eV": 2.98, "direct_absorption_at_589_nm_per_μm": 0, "efficiency_of_an_ideal_solar_cell_0.5_μm_thick_by_direct_absorption_percent": 13.3}, "structure": {"cell": {"a": 5.593, "b": 5.601, "c": 13.442}, "sites": [["Li", "2a", 0, 0, 0], ["Bi", "2a", 0, 0, 0.3727], ["Bi", "2b", 0.5, 0, 0.5403], ["Bi", "2b", 0.5, 0, 0.8749], ["O", "8f", 0.2536, 0.2456, 0.456], ["I", "2a", 0, 0, 0.7148], ["I", "2b", 0.5, 0, 0.2056]], "relaxed_in": "r²SCAN", "starting_structure": "a calculated one from the Materials Project"}, "ground_state": {"method": "r²SCAN", "program": "dft", "energy_above_hull_meV_per_atom": 0, "magnetic_order": "none"}, "notes_on_the_results": {"notes": ["Every transition is moved up by 0.45 eV, which without the coupling would make the least direct gap 3.17 eV, as in HSE06. The coupling narrows r²SCAN's least direct gap by 0.92 eV, to 1.79 eV, which the shift makes 2.25 eV. It narrows r²SCAN's band gap by 0.72 eV, and the same change turns the 2.68 eV in HSE06 into 1.96 eV.", "Some polarisation reaches 1 per μm at 2.25 eV, and at 2.71 eV all of them do, a spread of 0.46 eV. By axis, it is first reached at 2.25 eV along a, 2.27 eV along b and 2.71 eV along c.", "Up to 9 eV, the mean ε₂, smoothed by 0.1 eV, has a peak of 8.1 at 4.6 eV.", "The mean index rises by 0.2502 from 656 to 486 nm, for an Abbe number of 7.0, which doesn't count, since the crystal absorbs at or near those wavelengths.", "Sunlight (AM1.5G) offers 15.6 mA/cm² above the band gap of 1.96 eV, of which a film 500 nm thick on a mirror, with no reflection at its front, absorbs 8.8 by direct transitions. With only the radiative loss of a perfect absorber with that gap, a film's efficiency would be 13.3%.", "Without the coupling, by the same functional and shift, absorption would reach 1 per μm at 3.17 eV, which is 0.49 eV above its band gap of 2.68 eV; the spread between polarisations would be 0.25 eV; the index at 589 nm would be 2.57; the Abbe number would be 12.4; a film's efficiency would be 2.4%.", "The remaining notes are on the crystal's structure and ground state.", "The competing phase LiI in space group P6_3mc has its ions in tetrahedra, and isn't the usual form, which is rock salt.", "Without spin–orbit coupling, a wide gap in r²SCAN of an oxide of Bi is typically within about 10% of the measured edge of absorption."]}, "run_times": {"this_property": ["r²SCAN single point, 2 runs (10 atoms): 6 s (48 k-points) and 11 s (200 k-points) on 4 vCPUs (AMD EPYC).", "HSE06 single point with band energies (10 atoms, 48 k-points, bands at 1 k-point): 15 s on 16 vCPUs (AMD EPYC).", "r²SCAN+SOC single point with band energies (10 atoms, 48 k-points, with a search for the band edges over many further k-points): 18 s on 16 vCPUs (AMD EPYC).", "r²SCAN+SOC single point with independent-particle optics (10 atoms, 75 k-points, 4,800-point k-mesh for the optics, 188 bands): 12 min on 16 vCPUs (AMD EPYC).", "r²SCAN single point with independent-particle optics (10 atoms, 75 k-points, 4,800-point k-mesh for the optics, 94 bands): 1.9 min on 16 vCPUs (AMD EPYC).", "r²SCAN single point with independent-particle optics (10 atoms, 96 k-points, 48-point k-mesh for the optics, 94 bands, k·p interpolation between the k-points): 52 s on 4 vCPUs (AMD EPYC).", "Together these used 4.0 vCPU-hours."]}}